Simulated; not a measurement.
{"material": "amorphous Al₆₄Y₃₆ oxide", "nominal_atomic_percent": {"Al": 25.6, "O": 60.0, "Y": 14.4}, "how_its_cells_were_made": "The learned potential PET-MAD-S 1.6 cooled 6 melts of about 100 atoms (starting temperature 3400 to 4100 K) at 76 to 91 K/ps, with its pressure corrected to DFT's, to 45% of their starting temperature, and then to 300 K in a few ps. VASP, in r²SCAN+rVV10 without spin, then relaxed each glass's atoms and volume at 0 K. Springs kept the hot anions from pairing. So fast a quench leaves more disorder than a real glass has, and the composition may really crystallise or unmix.", "cell": "Number 3 of 6. One cell's values scatter about the glass's.", "atoms_in_the_cell": {"Al": 26, "O": 60, "Y": 14}, "structure": {"method": "A learned potential's quench, last relaxed in r²SCAN+rVV10 by our DFT code.", "cubic_cell_side_angstrom": 10.741, "positions_angstrom": {"Al": [[1.63, 6.27, 10.59], [7.1, 3.9, 1.69], [4.06, 0.06, 7.74], [9.24, 2.15, 0.69], [1.86, 8.89, 8.57], [0.9, 0.87, 9.94], [6.3, 7.21, 3.54], [7.99, 4.94, 8.59], [9.28, 8.2, 7.68], [9.43, 9.66, 5.19], [10.58, 3.28, 2.91], [6.51, 2.43, 7.51], [3.39, 8.29, 3.2], [3.58, 10.57, 4.89], [2.21, 4.65, 4.11], [4.17, 5.48, 1.91], [8.34, 9.05, 2.45], [9.68, 5.04, 0.38], [8.38, 6.46, 5.76], [0.37, 3.8, 8.81], [9.47, 3.3, 6.29], [5.54, 10.63, 2.71], [6.27, 9.82, 5.56], [6.92, 6.49, 0.67], [3.89, 3.79, 6.38], [3.23, 2.78, 9.15]], "O": [[4.38, 1.54, 8.62], [5.05, 1.23, 1.75], [5.39, 9.8, 7.09], [5.51, 7.32, 10.67], [5.77, 5.04, 1.22], [10.37, 0.18, 4.43], [9.18, 8.48, 3.91], [10.24, 1.73, 6.85], [10.42, 7.2, 8.47], [5.29, 0.15, 4.49], [1.48, 2.36, 9.12], [8.2, 5.28, 1.3], [4.56, 6.82, 3.04], [0.65, 4.87, 3.23], [3.37, 8.85, 4.83], [5.02, 6.88, 8.06], [6.52, 3.92, 8.58], [1.81, 7.98, 10.14], [10.1, 6.65, 5.54], [4.67, 5.16, 5.61], [7.82, 7.65, 6.92], [3.41, 4.24, 2.85], [4.45, 9.33, 2.24], [6.0, 8.26, 4.85], [3.95, 3.11, 10.69], [8.59, 9.11, 9.06], [2.44, 3.49, 5.44], [5.66, 10.0, 10.21], [0.08, 4.13, 7.13], [2.6, 0.44, 3.63], [7.16, 1.2, 8.53], [9.76, 3.14, 4.53], [7.55, 2.62, 0.56], [7.54, 6.27, 9.68], [0.59, 10.09, 9.08], [2.29, 7.8, 7.31], [1.36, 5.12, 9.33], [9.92, 1.3, 10.08], [3.21, 6.02, 0.56], [7.29, 10.42, 2.73], [9.46, 4.3, 9.47], [5.23, 2.68, 6.3], [2.12, 6.26, 4.88], [0.01, 6.41, 0.67], [10.27, 3.58, 1.12], [7.78, 2.56, 6.19], [7.89, 10.47, 5.59], [7.03, 3.19, 3.26], [9.73, 9.39, 1.46], [1.78, 0.69, 0.69], [2.96, 0.48, 6.39], [1.75, 8.36, 2.58], [8.3, 4.95, 6.78], [9.59, 1.55, 2.3], [3.27, 9.82, 8.94], [7.35, 6.05, 4.38], [10.07, 9.42, 6.76], [7.22, 7.67, 2.05], [1.23, 2.29, 3.13], [3.53, 4.13, 8.06]], "Y": [[6.53, 4.14, 5.13], [10.29, 8.45, 10.38], [6.42, 8.4, 8.8], [0.68, 10.69, 2.5], [5.83, 1.39, 10.38], [9.13, 0.41, 8.1], [0.93, 6.15, 6.96], [8.26, 1.43, 4.05], [3.1, 2.16, 1.91], [4.1, 7.24, 6.12], [1.17, 1.62, 5.35], [0.3, 6.97, 3.55], [3.96, 8.86, 0.15], [4.86, 5.34, 9.49]]}}, "density": {"method": "The volume that VASP's r²SCAN+rVV10 gave after the learned potential's quench.", "known_error": "It was 4% from the measured density (root mean square) in 45 oxide glasses and dense films.", "g_per_cm3": 3.89}, "thermal_conductivity": {"method": "Calculated by the harmonic theory of Allen and Feldman, in r²SCAN+rVV10 without spin, by our plane-wave PAW DFT code. That relaxed the cell's atoms again at its volume, to 0.003 eV/Å, and found its force constants by perturbation theory, at 500 eV and Γ. They were interpolated to 4×4×4 wavevectors, with the long-ranged forces of the Born charges. A mode's diffusivity sums its couplings to the others by the heat flux, and we gave that sum's delta function a Gaussian's standard deviation of 1.3 meV, which is four spacings of the lower half of the modes. The modes have Bose–Einstein statistics, and the structure is frozen at every temperature. Anharmonicity, the long free paths of sound waves, any electrons' heat and a film's interfaces are left out.", "known_error": "It usually reads low, and it failed its check on films. For about 55 bulk oxide glasses at room temperature, it gave a median 0.8 of the measured value, and 0.65 to 1.1 for eight in ten. About a quarter of those were measured as diffusivities, which we multiplied by our own heat capacities. For 19 oxide and nitride films the median was 0.8 too, but that range was 0.5 to 1.6, and it predicted the changes between one laboratory's films no better than assuming none. In–Zn and In–Ga–Zn oxides read 0.45 to 0.75, and no oxide of Hf or Zr could be checked. Other temperatures are nearly unchecked, and the cold values can be much lower still, as Si₃N₄'s was at 100 K.", "at_300_k_w_per_m_k": 0.998, "along_x_y_and_z_at_300_k_w_per_m_k": [1.06, 0.955, 0.975], "by_temperature_w_per_m_k": {"100 K": 0.451, "150 K": 0.659, "200 K": 0.81, "250 K": 0.919, "300 K": 0.998, "400 K": 1.1, "500 K": 1.16, "600 K": 1.19}}, "dielectric_response": {"method": "Perturbation theory in r²SCAN+rVV10 by our DFT code, on a shifted 2×2×2 mesh, with the ions' part from the harmonic modes at Γ. One soft mode can dominate that part in a cell.", "known_error": "These weren't themselves checked against measurements. In 356 oxide cells both constants were a median 2% above those of a method in VASP, whose static constant erred by about 25% against measured oxides. That one was 1.6 to 1.8 times too high for five of nine films with much La or Zr, and only 0.4 to 0.6 of the four highest measured constants, those of Nb₂O₅, SrTa₂O₆, LaLuO₃ and a bismuth borate.", "electronic_dielectric_constant": 3.17, "static_dielectric_constant": 11.7, "mean_born_charges_e": {"Al": 2.68, "O": -2.01, "Y": 3.62}}, "run_times": ["r²SCAN+rVV10 relaxation, perturbation theory with a field and Allen–Feldman sums in our DFT code (100 atoms): 412 s on 16 vCPUs (AMD EPYC)."]}